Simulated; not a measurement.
{"formula": "TiMnSn", "space_group": "P6_3/mmc", "property": "magnetic ground state among collinear orders", "method": {"name": "r²SCAN", "program": "dft", "known_error": "On metals of V to Ni other than oxides and halides in our tests, it told rightly whether a magnet has a net moment or is an antiferromagnet in 82 of 96, made strong magnets' net moments 14% too large on average, and gave moments to 13 of 22 that have no magnetic order. Its competing phases and elements may have used any of our builds. Put on one zero, their energies agreed within 0.13 meV per atom in nine of ten, but about one magnetic run in fifty ended in another state."}, "notes": ["The moments are spins alone, and a site's is that within a sphere whose radius is about 0.4 of its atom's shortest bond.", "The values with spin–orbit coupling rest on a further run, with no atom moved and the spins started along c. All the others leave it out.", "Moments that are too large can reverse the polarisation's sign, as they do in iron.", "In our tests r²SCAN made most magnetic metals' net moments too large, a few by over half. A weak moment can be several times too large, and even a large one may not be real.", "r²SCAN's large moments on Mn made several metals' volumes over 5% too large in our tests."], "caution": "Some of these results are doubtful; see the notes after them.", "values": {"magnetic_order": "ferrimagnetic", "kind_of_order_is_decided_in_this_method": true, "net_moment_μB_per_formula_unit": 2.05, "magnetisation_T": 0.45, "site_moments_μB": {"Ti": -1.29, "Mn": 3.59}, "spin_polarisation_at_fermi_level_percent": -23, "with_spin_orbit": {"sizes_of_spin_moments_μB": {"Ti": 1.29, "Mn": 3.58}, "net_spin_moment_μB_per_formula_unit": 2.02}, "without_it_on_the_same_k_points": {"sizes_of_spin_moments_μB": {"Ti": 1.29, "Mn": 3.58}, "net_spin_moment_μB_per_formula_unit": 2.02}, "list_of_orders": [{"order": "the ground state's order (spins opposed in none of the Ti–Ti pairs at 2.88 Å, all of the Mn–Ti pairs at 3.02 Å and none of the Mn–Mn pairs at 3.92 Å)", "energy_meV_per_magnetic_atom": 0}, {"order": "spins opposed in none of the Ti–Ti pairs at 2.88 Å, 2/3 of the Mn–Ti pairs at 3.02 Å and 1/3 of the Mn–Mn pairs at 3.92 Å (1.0 μB on Ti)", "energy_meV_per_magnetic_atom": 49}, {"order": "spins opposed in none of the Ti–Ti pairs at 2.88 Å, 2/3 of the Mn–Ti pairs at 3.02 Å and 2/3 of the Mn–Mn pairs at 3.92 Å (0.9 μB on Ti)", "energy_meV_per_magnetic_atom": 66}, {"order": "spins opposed in all of the Ti–Ti pairs at 2.88 Å, half of the Mn–Ti pairs at 3.02 Å and 1/3 of the Mn–Mn pairs at 3.92 Å (0.5 μB on Ti)", "energy_meV_per_magnetic_atom": 81}]}, "structure": {"cell": {"a": 4.603, "c": 5.764}, "sites": [["Ti", "2a", 0, 0, 0], ["Mn", "2c", "1/3", "2/3", 0.25], ["Sn", "2d", "1/3", "2/3", 0.75]], "relaxed_in": "r²SCAN", "starting_structure": "a calculated one from the Alexandria database"}, "ground_state": {"method": "r²SCAN", "program": "dft", "energy_above_hull_meV_per_atom": 0}, "notes_on_the_results": {"notes": ["By their coarse meshes of k-points, the list's energies can be several meV off.", "The polarisation is averaged over about 0.1 eV, and is negative since it favours the minority spin.", "The crystal's relaxation began in space group Pnma with 12 atoms in the primitive cell, and ended within 0.03 Å of the higher symmetry of space group P6_3/mmc.", "Spins are parallel out to 2.88 Å, and opposed in all of the Mn–Ti pairs at 3.02 Å and in none of the Mn–Mn pairs at 3.92 Å.", "This is the lowest state found from 39 collinear starts. The list's distances and energies, per Ti or Mn atom, are from rougher runs with fewer k-points, on the structure relaxed from parallel spins. Some spins of a parallel start turned over by themselves, so there is no relaxed parallel state to compare with. The list leaves out further states, from +68 up."]}}